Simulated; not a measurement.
{"formula": "C14H15NO3S", "space_group": "P2_1", "property": "effective masses", "method": {"name": "r²SCAN+rVV10 without spin–orbit coupling or phonons, as the bare bands' conductivity masses, averaged over each edge's carriers at 300 K", "program": "The DFT code and BoltzTraP2 26.3.1"}, "notes": ["A carrier's mass is the harmonic mean over directions.", "The distance to the next band is the least at one k-point, among the states within 0.1 eV of the edge.", "A density-of-states mass gives the effective density of states at 300 K, and can lie under the conductivity mass where a band isn't parabolic.", "Values are capped at 50 mₑ. A heavier mass is only rough, and the interpolation's noise can make it far too light.", "Coordinates of k are in the reciprocal axes of the conventional cell.", "The remaining notes are on the crystal's structure and ground state.", "In a crystal of molecules, the gap in r²SCAN+rVV10 was typically 35 to 45% narrower than by G₀W₀ in our tests."], "caution": "Some of these results are doubtful; see the notes after them.", "values": {"electron_mass_mₑ": 5.6, "electron_masses_by_direction_mₑ": {"along b": 2.0, "at 6° from the normal to the bc plane": 45, "at 6° from c": "over 50"}, "electron_density_of_states_mass_mₑ": 9.2, "effective_density_of_conduction_states_at_300_K_per_cm3": 7e+20, "conduction_bottom_at": "zone-boundary point k = (0, 0, 0.5)", "distance_to_the_next_conduction_band_eV": 0.0, "hole_mass_mₑ": 9.3, "hole_masses_by_direction_mₑ": {"along b": 3.3, "along a": "over 50", "normal to the ab plane": "over 50"}, "hole_density_of_states_mass_mₑ": 6.9, "effective_density_of_valence_states_at_300_K_per_cm3": 4.6e+20, "valence_top_at": "zone-boundary point k = (0, 0, 0.5)", "distance_to_the_next_valence_band_eV": 0.06}, "structure": {"cell": {"a": 8.404, "b": 5.213, "c": 15.14, "beta": 100.31}, "sites": [["C", "2a", 0.0189, 0, 0.1923], ["C", "2a", 0.0277, 0.0811, 0.9229], ["C", "2a", 0.1274, 0.6417, 0.1201], ["C", "2a", 0.1499, 0.8536, 0.1772], ["C", "2a", 0.1356, 0.4378, 0.8521], ["C", "2a", 0.1606, 0.5873, 0.5014], ["C", "2a", 0.161, 0.2283, 0.9105], ["C", "2a", 0.2148, 0.573, 0.4205], ["C", "2a", 0.2073, 0.7916, 0.5599], ["C", "2a", 0.1883, 0.0028, 0.6964], ["C", "2a", 0.3191, 0.7603, 0.3978], ["C", "2a", 0.3089, 0.9818, 0.5365], ["C", "2a", 0.3271, 0.1553, 0.9573], ["C", "2a", 0.3659, 0.9634, 0.4561], ["H", "2a", 0.0389, 0.1612, 0.2379], ["H", "2a", 0.0809, 0.4417, 0.5202], ["H", "2a", 0.0459, 0.9181, 0.968], ["H", "2a", 0.2302, 0.5285, 0.109], ["H", "2a", 0.1794, 0.4124, 0.3758], ["H", "2a", 0.1235, -0.0257, 0.7517], ["H", "2a", 0.2384, 0.5509, 0.8406], ["H", "2a", 0.1495, 0.1844, 0.6632], ["H", "2a", 0.3184, 1.0096, 0.7224], ["H", "2a", 0.3234, 0.0516, 0.0195], ["H", "2a", 0.385, 0.0309, 0.9141], ["H", "2a", 0.3469, 0.1417, 0.5806], ["H", "2a", 0.4051, 0.3227, 0.9716], ["H", "2a", 0.3899, 0.5457, 0.2974], ["H", "2a", 0.4494, 0.106, 0.4394], ["O", "2a", 0.1472, 0.7907, 0.6375], ["O", "2a", 0.3462, 0.184, 0.2677], ["O", "2a", 0.4576, 0.8578, 0.1746], ["N", "2a", 0.3888, 0.731, 0.3192], ["S", "2a", 0.347, 0.9266, 0.233]], "relaxed_in": "r²SCAN+rVV10", "starting_structure": "a measured one from the Crystallography Open Database"}, "ground_state": {"method": "r²SCAN+rVV10", "program": "dft", "energy_above_hull_meV_per_atom": 211, "magnetic_order": "none"}, "notes_on_the_results": {"notes": ["Electrons, whose edge lies at the zone-boundary point k = (0, 0, 0.5): 1.99 mₑ along b, 45.2 at 6° from the normal to the bc plane and 100 at 6° from c, with a harmonic mean of 5.61. Their density-of-states mass, with all bands and valleys, is 9.22 mₑ. At the edge's own wavevector, the next band lies 0.15 eV higher. Among the states within 0.1 eV of the edge, that vertical distance falls to zero.", "Holes, whose edge lies at the zone-boundary point k = (0, 0, 0.5): 3.31 mₑ along b, 52 along a and 9100 normal to the ab plane, with a harmonic mean of 9.34. Their density-of-states mass, with all bands and valleys, is 6.92 mₑ. At the edge's own wavevector, the next band lies 0.15 eV lower. Among the states within 0.1 eV of the edge, that vertical distance falls to about 0.06 eV.", "A check of the slopes at some points suggests that the interpolation makes the electrons about 7% too light.", "The remaining notes are on the crystal's structure and ground state.", "The crystal's relaxation moved far from the starting structure.", "Its volume ends 8% smaller and its cell's a ends 8% shorter than in the measured structure from which it began. The calculation leaves out thermal and zero-point expansion."], "on_the_method": {"known_error": "We have no test on crystals of molecules or on bands as narrow as its electrons' and holes', whose masses depend strongly on the functional, and whose real carriers often hop as small polarons."}}, "run_times": {"this_property": ["r²SCAN+rVV10 single point with band energies, 6 runs (68 atoms, 18 k-points): from 18 s (bands at 1 k-point) to 5.3 min (bands at 320 k-points) on 16 vCPUs (Intel Xeon), summing to 17 min.", "BoltzTraP2, band interpolation and Boltzmann transport (68 atoms, 6 bands, 403 irreducible k-points): 4 s on 4 vCPUs (Intel Xeon).", "Together these used 4.6 vCPU-hours."]}}